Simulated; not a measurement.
{"formula": "ScCo6Ge4", "space_group": "P-6m2", "property": "surface energy and work function", "of": {"face": "(1 0 -1 1)", "terminations": ["half a plane of Sc, with Co at 0.25 Å and 3 Ge at 0.97 Å beneath it as cut", "half a plane of Sc, with Co at 0.24 Å and Ge at 0.38 Å beneath it as cut"]}, "method": {"name": "r²SCAN on a slab", "program": "dft"}, "notes": ["The cut leaves half of one plane on each side, and a face that ends in a whole plane can have very different values.", "The cut breaks 21.7 Co–Ge (2.35 to 2.43 Å), 17.4 Co–Co (2.54 to 2.78 Å), 6.5 Sc–Co (2.96 to 3.03 Å), 6.5 Sc–Ge (2.86 Å) and 2.2 Sc–Sc (3.65 Å) bonds per nm², for the two new faces together.", "The slab's two sides differ, so its energy and stress are their means, and any pair of numbers is in the order of the terminations.", "The slab is bare and stoichiometric. A learned potential (PET-OMat) chose its cut and starting positions, from which r²SCAN relaxed it, with its middle held.", "The remaining notes are on the crystal's structure and ground state.", "r²SCAN puts the magnetic metals Cr, Fe and Co too low in energy beside many of their compounds, so one that has been made can seem unstable, most of all where that element is among its competing phases.", "r²SCAN can give a metal moments that are too large, or that the real one lacks, and can choose the wrong order."], "caution": "Some of these results are doubtful; see the notes after them.", "values": {"mean_surface_energy_J_per_m2": null, "work_function_eV": null}, "structure": {"cell": {"a": 6.706, "c": 3.645}, "sites": [["Sc", "1a", 0, 0, 0], ["Co", "3j", 0.5375, 0.4625, 0], ["Co", "3k", 0.206, 0.794, 0.5], ["Ge", "1c", "1/3", "2/3", 0], ["Ge", "3k", 0.8106, 0.1894, 0.5]], "relaxed_in": "r²SCAN", "starting_structure": "a calculated one, made by putting other elements into a structure from the Materials Project or the Crystallography Open Database and relaxing it with the learned potential PET-OMat", "slab": {"atoms": 88, "thickness_A": 12.4, "surface_cell": {"a": 7.64, "b": 12.16, "gamma": 81.8}}}, "ground_state": {"method": "r²SCAN", "program": "dft", "energy_above_hull_meV_per_atom": 49, "magnetic_order": "antiferromagnetic"}, "notes_on_the_results": {"notes": ["The slab, or the cell that it's set against, may not have kept the crystal's state of spins and orbitals. So its figures are unreliable, and none is given as a value.", "The remaining notes are on the crystal's structure and ground state.", "In its magnetic order, a distortion shifts atoms by up to 0.03 Å, which is averaged out in the structure that is given."], "on_the_method": {"known_error": "None applies, since it gives no value."}}, "run_times": {"this_property": ["The learned potential PET-OMat, first guess at the structure, which DFT may not use (22 atoms): 10 s on 4 vCPUs (Intel Xeon).", "The learned potential PET-OMat, screening and relaxations of candidate slabs, 3 runs (at most 96 atoms): from 39 s (1 face) to 2.9 min (6 faces) on 16 vCPUs, summing to 4.9 min.", "r²SCAN relaxation in a fixed cell, 5 runs (spin-polarised, cell with vacuum): from 2.9 min (44 atoms, 30 k-points, 6 steps) to 73 min (88 atoms, 15 k-points, 12 steps) on 16 vCPUs, summing to 1.8 h.", "r²SCAN single point, 9 runs (spin-polarised): from 74 s (22 atoms, 135 k-points, cell with vacuum) to 43 min (88 atoms, 40 k-points, cell with vacuum) on 16 vCPUs, summing to 90 min.", "Together these used 53 vCPU-hours.", "These runs were for 5 cuts of its faces together."]}}